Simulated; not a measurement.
{"formula": "TaRhPd6", "space_group": "I4/mmm", "property": "relaxed structure and formation energy", "method": {"name": "r²SCAN", "program": "dft", "known_error": "On alloys and other crystals with few anions or none in our tests, it missed measured formation enthalpies by 0.05 eV per atom and volumes by 1.5% on average. Its competing phases and elements may have used any of our builds. Put on one zero, their energies agreed within 0.13 meV per atom in nine of ten, but about one magnetic run in fifty ended in another state."}, "notes": ["A learned potential took the relaxation's first steps, and DFT finished it. No distortion of lower symmetry was looked for, except any that an order of spins or orbitals brings, so the crystal may be unstable against one.", "The values with spin–orbit coupling rest on a further run, with no atom moved. All the others leave it out.", "The hull is built from a list of measured and predicted phases of these elements, in the same method. Most of those were relaxed by a learned potential and then loosely by DFT, which in a few left the potential's cell as it was.", "In our tests the cohesive energies of 22 transition metals missed by 0.4 eV per atom on average, and a compound carries its elements' errors in proportion.", "The states at the Fermi level are averaged over about 0.1 eV.", "A label such as Pd1 counts that element's sites, in the structure's order.", "The formation energy is relative to bcc Ta, fcc Rh and fcc Pd (ferromagnetic in r²SCAN, unlike the real metal; the moments lower that metal by about 10 meV per Pd atom).", "Our list of phases has no other structure of this formula, so none was compared."], "structure": {"cell": {"a": 3.909, "c": 15.65}, "sites": [["Ta", "2a", 0, 0, 0], ["Rh", "2b", 0, 0, 0.5], ["Pd", "4e", 0, 0, 0.252], ["Pd", "8g", 0, 0.5, 0.121]], "relaxed_in": "r²SCAN", "before_relaxation": {"source": "a calculated one from the Alexandria database", "space_group": "I4/mmm", "cell": {"a": 3.939, "c": 15.837}, "sites": [["Ta", "2a", 0, 0, 0], ["Rh", "2b", 0, 0, 0.5], ["Pd", "4e", 0, 0, 0.2522], ["Pd", "8g", 0, 0.5, 0.1211]]}}, "values": {"formation_energy_eV_per_atom": -0.328, "energy_above_hull_meV_per_atom": 30, "cohesive_energy_eV_per_atom": 5.08, "band_gap_eV": 0.0, "states_at_fermi_level_per_eV_per_atom": 0.72, "unenhanced_sommerfeld_coefficient_mJ_per_K2_per_mol_of_atoms": 1.71, "density_g_per_cm3": 12.81, "volume_Å3_per_atom": 14.94, "magnetic_order": "none", "formation_energy_with_spin_orbit_eV_per_atom": -0.327, "band_gap_with_spin_orbit_eV": 0.0, "states_at_fermi_level_with_spin_orbit_per_eV_per_atom": 0.73, "dimensions_of_bonding": 3, "is_polar": false, "nearest_neighbours_Å": {"Rh–Pd": 2.72, "Ta–Pd": 2.72, "Pd–Pd": 2.76}, "neighbours": {"Ta": "8 Pd at 2.72 Å and 4 Rh at 2.76 Å [cuboctahedron]", "Rh": "8 Pd at 2.72 Å and 4 Ta at 2.76 Å [cuboctahedron]", "Pd1": "12 Pd (4 at 2.76, 4 at 2.79 and 4 at 2.83 Å) [cuboctahedron]", "Pd2": "2 Ta at 2.72 Å, 2 Rh at 2.72 Å and 8 Pd (4 at 2.76, 2 at 2.79 and 2 at 2.83 Å) [cuboctahedron]"}, "shortest_distances_of_other_pairs_Å": {"Ta–Ta": 3.91, "Rh–Rh": 3.91}, "lowest_mixture_of_other_formulas": [{"formula": "TaPd8", "space_group": "I4/mmm", "share_of_atoms": 0.844, "formation_energy_eV_per_atom": -0.328, "structure_is_from": "OQMD"}, {"formula": "TaRh3", "space_group": "Pm-3m", "share_of_atoms": 0.125, "formation_energy_eV_per_atom": -0.649, "structure_is_from": "the Materials Project"}, {"formula": "Rh", "share_of_atoms": 0.031}], "energy_above_that_mixture_meV_per_atom": 30}, "notes_on_the_results": {"notes": ["No lower state came from starting with parallel or opposed spins. The first, coarse run had moments, which died in the relaxation."]}, "run_times": {"relaxation_and_ground_state": ["The learned potential PET-MAD, first guess at the structure, which DFT may not use (8 atoms): 16 s on 4 vCPUs (AMD EPYC).", "r²SCAN single point, 10 runs: from 7 s (8 atoms, 243 k-points, light settings) to 34 s (16 atoms, 196 k-points, spin-polarised, light settings) on 4 vCPUs (AMD EPYC), summing to 2.2 min.", "r²SCAN single point, 2 runs (16 atoms, spin-polarised, light settings): 15 s (200 k-points) and 25 s (288 k-points) on 16 vCPUs (AMD EPYC).", "r²SCAN relaxation, 2 runs (8 atoms, 400 k-points, spin-polarised, 6 steps): 14 to 16 s each on 16 vCPUs (AMD EPYC).", "r²SCAN single point with band energies (8 atoms, 400 k-points, bands at 172 k-points): 23 s on 4 vCPUs (AMD EPYC).", "r²SCAN single point with density of states (8 atoms, 144 k-points, 1,152-point k-mesh for the density of states): 18 s on 4 vCPUs (AMD EPYC).", "r²SCAN+SOC single point with density of states (8 atoms, 144 k-points, 1,152-point k-mesh for the density of states): 13 s on 16 vCPUs (AMD EPYC).", "Together these used 35 vCPU-minutes."]}}